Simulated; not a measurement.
{"fragment": "NH2N", "formula": "H2N2", "face": "Mo(111)", "about": "Part of a network of reactions for the thermal atomic layer deposition of Mo on itself. The slab was cut from the crystal at rev-vdW-DF2's lattice (a = 3.149 Å), and is 9.7 Å thick, with its lowest 50% of atoms held. In rev-vdW-DF2 its surface energy is 8% above that of the lowest face that was tried, (110). In rev-vdW-DF2's tests of this slab with Cl, CO and an adatom, a finer k-mesh than the energies' moved an energy of adsorption by up to 0.03 eV (1.5%), a wider cell (where the site was the same) by 0.010 eV (0.6%), and more held layers by 0.06 eV (3.7%), where the percentages are of those energies' mean size.", "method": "Plane-wave PAW DFT. rev-vdW-DF2 made the structures and vibrations, from starts that learned potentials proposed, and r²SCAN+rVV10, optB88-vdW and RPBE are single points on those structures. optB88-vdW is close kin to rev-vdW-DF2, so their agreement shows little, and RPBE has no dispersion, so it binds large fragments too weakly. A star marks what is adsorbed. Each fragment is alone in its cell on a clean face, where a film that grows is crowded and rough. Energies are electronic, with no zero-point energy unless they say so. The slab is Mo84, with its lowest 42 atoms held, in a cell of 1.20 nm² by 25 Å, with a dipole correction. Its k-mesh is 2×2 shifted for structures and 3×3 shifted for energies, which are extrapolated from a Gaussian smearing of 0.2 eV. Each energy had a search for lower electronic states. rev-vdW-DF2's also tested for a magnet, and the other methods have spin only where it found one. Free molecules and solids were relaxed in rev-vdW-DF2 too, in cells and meshes of their own, and each method has one cutoff for them and the slab. Atoms count as bonded within 1.22 times the sum of their covalent radii plus 0.1 Å, and hollows of different stacking aren't told apart. Wavenumbers are with the slab held still, so by the reduced mass the stretch of a bond to one of its atoms is too low, by up to about half where that atom is much the lighter.", "search": "The learned potential PET-MAD relaxed 40 starts, which were made by docking it at random sites. It then tried 16 changes to the lowest. Another learned potential relaxed 96 more starts. DFT relaxed 3 of the proposed structures.", "known_errors": ["Against 9 binding energies of H, O and small molecules on Ru, Rh and Ir, derived from measurements, the mean absolute error was 0.33 eV (29% of the mean size) in rev-vdW-DF2, 0.49 (43%) in r²SCAN+rVV10, 0.33 (29%) in optB88-vdW and 0.29 (25%) in RPBE. In rev-vdW-DF2, all of them were too strong. RPBE's error is mostly that of NH₃ and two alkanes, which it binds too weakly or not at all. In rev-vdW-DF2, 7 differences between them of over 0.2 eV (0.61 on average) were 25% off, and 100% had the right sign. So rev-vdW-DF2 missed our pass mark (0.2 eV and 25%, with differences under 50% off and 85% right in sign). Trends between faces are barely tested. No measured case had a halogen, a precursor or a large ligand, or was on Mo or a compound.", "A random 75 early fragments were searched again, about three times as hard and from another seed. In rev-vdW-DF2 that found a state over 0.1 eV lower (3% of a mean formation energy) in 6 of them, by at most 0.8 eV. The larger ones among them had had about 50 to 65 starts on PET-MAD, where later ones have 112."], "formation_energy_eV": {"reaction": "2 NH3(g) → NH2N* + 2 H2(g)", "rev-vdW-DF2": 0.07, "r²SCAN+rVV10": 0.19, "optB88-vdW": 0.08, "RPBE": 1.05, "range": "0.98 eV, 282% of their mean size (0.12 eV without RPBE)", "signs": "agree"}, "in_rev-vdW-DF2": {"bonded": "N to 4 Mo; N to 1 Mo", "bonds_to_the_slab_Å": {"N1–Mo(s)": [2.07, 2.12, 2.14, 2.44], "N2–Mo(s)": [2.27]}, "own_bonds_Å": {"N1–N2": 1.45, "N2–H3": 1.03, "N2–H4": 1.03}, "bader_charge_e": -0.95, "bader_charges_e": {"N1": -0.94, "N2": -0.74, "H3": 0.36, "H4": 0.37}, "work_function_eV": {"clean": 4.27, "with_it": 3.85}, "d_band_centre_of_the_bonded_atoms_when_clean_eV": -0.17, "largest_move_of_a_slab_atom_Å": 0.2, "wavenumbers_cm-1": "163 259 324 369 452 541 829 1029 1170 1521 3242 3349", "poses_and_their_eV_above_it_on_the_structures_mesh": [["N to 4 Mo; N to 1 Mo", 0.0], ["N to 2 Mo; N to 1 Mo", 0.23], ["N to 3 Mo; N to 2 Mo", 0.41]], "structure_Å": "N1 0.00 0.00 0.50; N2 0.39 0.77 1.67; H3 1.30 0.45 2.01; H4 -0.33 0.69 2.40; Mo(s) 1.10 -0.11 -1.30; Mo(s) -1.62 0.44 -0.70; Mo(s) -0.53 -2.01 0.01; Mo(s) 0.33 2.37 0.06"}, "run_times": ["a search for a fragment's poses with the learned potential PET-MAD (88 atoms): 107 s on 16 vCPUs (AMD EPYC).", "relaxations with a learned potential, and not DFT (88 atoms): 12 s on one shared H100.", "rev-vdW-DF2 relaxation of a slab, 4 runs (84 to 88 atoms): 71 to 247 s each on 16 vCPUs (AMD EPYC, Intel Xeon).", "rev-vdW-DF2 single point on a slab, with a search for lower electronic states, 3 runs (84 to 88 atoms): 55 to 929 s each on 16 vCPUs (AMD EPYC, Intel Xeon).", "r²SCAN+rVV10 single point on a slab, with a search for lower electronic states, 2 runs (84 to 88 atoms): 183 to 224 s each on 16 vCPUs (AMD EPYC).", "optB88-vdW single point on a slab, with a search for lower electronic states, 2 runs (84 to 88 atoms): 81 to 91 s each on 16 vCPUs (AMD EPYC, Intel Xeon).", "RPBE single point on a slab, with a search for lower electronic states, 2 runs (84 to 88 atoms): 73 to 168 s each on 16 vCPUs (AMD EPYC, Intel Xeon).", "rev-vdW-DF2 force constants of an adsorbate by finite differences in the DFT code (88 atoms): 1,752 s on 16 vCPUs (Intel Xeon)."]}